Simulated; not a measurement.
{"formula": "Cs2Sr2(CO3)3", "space_group": "I2_13", "property": "infrared spectrum", "method": {"name": "r²SCAN, from the harmonic vibrations at Γ and the Born charges", "program": "dft", "known_error": "In our tests of r²SCAN on 200 measured infrared and Raman lines of 41 crystals, half of the frequencies were within 1.6% and nine in ten within 7%, soft ones worst, but no intensity was compared with a measurement."}, "notes": ["By symmetry, the optical modes are 7A + 7E, seen in Raman spectra alone; and 24T, seen in both Raman and infrared spectra.", "Only a few kinds of bond are examined in naming a mode's motion, so it may also stretch others.", "The lines are at their harmonic, transverse frequencies. Stability away from Γ wasn't calculated. Intensities are areas, averaged over directions and for a mole of the formula as it's written. A relative one has the largest as 100, and is null where symmetry forbids the line. Only the main shares of the kinetic energy are given.", "The remaining notes are on the crystal's structure and ground state.", "The gap in r²SCAN is typically 20 to 30% too narrow, by our tests."], "caution": "Some of these results are doubtful; see the notes after them.", "values": {"infrared_active_lines": 24, "strongest_line_cm-1": 1422, "its_intensity_km_per_mol": 5793, "total_intensity_km_per_mol": 9563, "highest_polar_longitudinal_frequency_cm-1": 1496, "lines": [{"frequency_cm-1": 32, "symmetry": "T", "relative_intensity": 1, "raman_active": true, "kinetic_energy": "O 45%, Cs 43%"}, {"frequency_cm-1": 43, "symmetry": "T", "relative_intensity": 0, "raman_active": true, "kinetic_energy": "O 42%, Sr 31%, Cs 24%"}, {"frequency_cm-1": 70, "symmetry": "A", "relative_intensity": null, "raman_active": true, "kinetic_energy": "Cs 80%, O 15%"}, {"frequency_cm-1": 71, "symmetry": "T", "relative_intensity": 0, "raman_active": true, "kinetic_energy": "Cs 79%"}, {"frequency_cm-1": 78, "symmetry": "E", "relative_intensity": null, "raman_active": true, "kinetic_energy": "Cs 96%"}, {"frequency_cm-1": 80, "symmetry": "T", "relative_intensity": 2, "raman_active": true, "kinetic_energy": "Cs 57%, O 22%, Sr 16%"}, {"frequency_cm-1": 81, "symmetry": "T", "relative_intensity": 2, "raman_active": true, "kinetic_energy": "O 48%, Sr 28%, Cs 22%"}, {"frequency_cm-1": 87, "symmetry": "A", "relative_intensity": null, "raman_active": true, "kinetic_energy": "Sr 66%, O 18%"}, {"frequency_cm-1": 114, "symmetry": "T", "relative_intensity": 0, "raman_active": true, "kinetic_energy": "O 56%, Sr 34%"}, {"frequency_cm-1": 124, "symmetry": "T", "relative_intensity": 1, "raman_active": true, "kinetic_energy": "O 67%, Sr 16%"}, {"frequency_cm-1": 132, "symmetry": "E", "relative_intensity": null, "raman_active": true, "kinetic_energy": "Sr 53%, O 43%"}, {"frequency_cm-1": 138, "symmetry": "T", "relative_intensity": 0, "raman_active": true, "kinetic_energy": "O 82%", "motion": "turns CO₃ groups"}, {"frequency_cm-1": 151, "symmetry": "T", "relative_intensity": 0, "raman_active": true, "kinetic_energy": "O 65%, Sr 23%"}, {"frequency_cm-1": 154, "symmetry": "A", "relative_intensity": null, "raman_active": true, "kinetic_energy": "O 69%, Sr 24%", "motion": "turns CO₃ groups"}, {"frequency_cm-1": 160, "symmetry": "T", "relative_intensity": 0, "raman_active": true, "kinetic_energy": "O 57%, Sr 36%"}, {"frequency_cm-1": 164, "symmetry": "T", "relative_intensity": 0, "raman_active": true, "kinetic_energy": "O 87%", "motion": "turns CO₃ groups"}, {"frequency_cm-1": 173, "symmetry": "E", "relative_intensity": null, "raman_active": true, "kinetic_energy": "O 76%"}, {"frequency_cm-1": 182, "symmetry": "T", "relative_intensity": 7, "raman_active": true, "kinetic_energy": "O 75%", "motion": "shifts CO₃ groups"}, {"frequency_cm-1": 196, "symmetry": "A", "relative_intensity": null, "raman_active": true, "kinetic_energy": "O 75%, C 17%", "motion": "shifts CO₃ groups"}, {"frequency_cm-1": 204, "symmetry": "T", "relative_intensity": 9, "raman_active": true, "kinetic_energy": "O 65%, Sr 20%, C 15%", "motion": "shifts CO₃ groups"}, {"frequency_cm-1": 206, "symmetry": "E", "relative_intensity": null, "raman_active": true, "kinetic_energy": "O 59%, Sr 32%"}, {"frequency_cm-1": 229, "symmetry": "T", "relative_intensity": 3, "raman_active": true, "kinetic_energy": "O 83%"}, {"frequency_cm-1": 241, "symmetry": "T", "relative_intensity": 0, "raman_active": true, "kinetic_energy": "O 79%"}, {"frequency_cm-1": 699, "symmetry": "T", "relative_intensity": 0, "raman_active": true, "kinetic_energy": "O 93%", "motion": "bends CO₃ groups"}, {"frequency_cm-1": 700, "symmetry": "E", "relative_intensity": null, "raman_active": true, "kinetic_energy": "O 93%", "motion": "bends CO₃ groups"}, {"frequency_cm-1": 701, "symmetry": "A", "relative_intensity": null, "raman_active": true, "kinetic_energy": "O 93%", "motion": "bends CO₃ groups"}, {"frequency_cm-1": 703, "symmetry": "T", "relative_intensity": 0, "raman_active": true, "kinetic_energy": "O 92%", "motion": "bends CO₃ groups"}, {"frequency_cm-1": 705, "symmetry": "T", "relative_intensity": 0, "raman_active": true, "kinetic_energy": "O 92%", "motion": "bends CO₃ groups"}, {"frequency_cm-1": 872, "symmetry": "T", "relative_intensity": 1, "raman_active": true, "kinetic_energy": "C 82%, O 18%", "motion": "bends CO₃ groups"}, {"frequency_cm-1": 875, "symmetry": "T", "relative_intensity": 2, "raman_active": true, "kinetic_energy": "C 82%, O 18%", "motion": "bends CO₃ groups"}, {"frequency_cm-1": 1081, "symmetry": "T", "relative_intensity": 0, "raman_active": true, "kinetic_energy": "O 100%", "motion": "stretches C–O symmetrically"}, {"frequency_cm-1": 1084, "symmetry": "A", "relative_intensity": null, "raman_active": true, "kinetic_energy": "O 100%", "motion": "stretches C–O symmetrically"}, {"frequency_cm-1": 1085, "symmetry": "E", "relative_intensity": null, "raman_active": true, "kinetic_energy": "O 100%", "motion": "stretches C–O symmetrically"}, {"frequency_cm-1": 1422, "symmetry": "T", "relative_intensity": 100, "raman_active": true, "kinetic_energy": "C 72%, O 28%", "motion": "stretches C–O antisymmetrically"}, {"frequency_cm-1": 1423, "symmetry": "E", "relative_intensity": null, "raman_active": true, "kinetic_energy": "C 72%, O 28%", "motion": "stretches C–O antisymmetrically"}, {"frequency_cm-1": 1439, "symmetry": "T", "relative_intensity": 33, "raman_active": true, "kinetic_energy": "C 73%, O 27%", "motion": "stretches C–O antisymmetrically"}, {"frequency_cm-1": 1459, "symmetry": "A", "relative_intensity": null, "raman_active": true, "kinetic_energy": "C 71%, O 29%", "motion": "stretches C–O antisymmetrically"}, {"frequency_cm-1": 1486, "symmetry": "T", "relative_intensity": 0, "raman_active": true, "kinetic_energy": "C 72%, O 28%", "motion": "stretches C–O antisymmetrically"}]}, "structure": {"cell": {"a": 10.058}, "sites": [["Cs", "8a", 0.305, 0.305, 0.305], ["Sr", "8a", 0.0468, 0.0468, 0.0468], ["C", "12b", 0.3448, 0, 0.25], ["O", "12b", 0.4732, 0, 0.25], ["O", "24c", -0.0037, 0.3612, 0.2818]], "relaxed_in": "r²SCAN", "starting_structure": "a calculated one from the Materials Project"}, "ground_state": {"method": "r²SCAN", "program": "dft", "energy_above_hull_meV_per_atom": 2, "magnetic_order": "none"}, "notes_on_the_results": {"notes": ["The Born charges, as means over directions and each element's atoms, are 1.38 for Cs, 2.53 for Sr, 2.06 for C and −1.56 for O. A line's dipole needn't follow from the mean Born charges, since their principal values run from 0.26 to 3.02 for C and from −2.54 to −0.90 for O. A flat surface's strongest phonon polariton, at which the permittivity is −1, lies at 1476 cm⁻¹.", "The polar mode at 32 cm⁻¹ is so soft that a small error in the forces would move it far."]}, "run_times": {"this_property": ["r²SCAN DFPT Γ-point phonons, permittivity and Born charges with their ground state (32 atoms, 3×3×3 k-mesh, further k-points of its own for the field's response): 84 s on 16 vCPUs (AMD EPYC)."]}}